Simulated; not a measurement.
{"formula": "RbKRe2O8", "space_group": "C2/m", "property": "electric field gradients and quadrupole couplings", "method": {"name": "r²SCAN", "program": "dft", "known_error": "In our tests on 74 crystals, 83 quadrupole couplings of various elements lay typically 10% from the measured ones, and within 25% four times in five, though small ones can be far off."}, "notes": ["The gradients are for atoms at rest. Vzz is the tensor's principal value of largest size. A coupling is the size of eQVzz/h, for the isotope's tabulated quadrupole moment Q (Stone, IAEA, INDC(NDS)-0833, 2021). A site's number counts its element's sites in the structure's order. The gradients are calculated with harder PAW data than usual, which can change the gradients at elements other than Re by about a tenth.", "Spin–orbit coupling is left out, which can move the gradients at and beside Re. In our tests it moved some heavy elements' by next to nothing, and Bi's in Bi₂Se₃ by over half.", "The remaining notes are on the crystal's structure and ground state.", "The gap in r²SCAN is typically 20 to 30% too narrow, by our tests."], "caution": "Some of these results are doubtful; see the notes after them.", "structure": {"cell": {"a": 10.998, "b": 6.044, "c": 7.246, "beta": 112.05}, "sites": [["Rb", "2a", 0, 0, 0], ["K", "2d", 0, 0.5, 0.5], ["Re", "4i", 0.2191, 0, 0.6982], ["O", "4i", 0.1553, 0, 0.4398], ["O", "4i", 0.3885, 0, 0.7848], ["O", "8j", 0.1628, 0.2311, 0.7818]], "relaxed_in": "r²SCAN", "starting_structure": "a calculated one from the Alexandria database"}, "values": {"sites": {"Rb": {"Vzz_1e21_V_per_m2": -2.31, "asymmetry": 0.84, "isotope": "87Rb", "quadrupole_coupling_size_MHz": 7.45, "highest_NQR_line_MHz": 4.14}, "K": {"Vzz_1e21_V_per_m2": -3.05, "asymmetry": 0.01, "isotope": "39K", "quadrupole_coupling_size_MHz": 4.44, "highest_NQR_line_MHz": 2.22}, "Re": {"Vzz_1e21_V_per_m2": -5.6, "asymmetry": 0.27, "Vzz_axis": "towards a neighbouring O", "isotope": "187Re", "quadrupole_coupling_size_MHz": 262, "highest_NQR_line_MHz": 77.6}, "O1": {"Vzz_1e21_V_per_m2": 2.41, "asymmetry": 0.18, "isotope": "17O", "quadrupole_coupling_size_MHz": 1.49, "highest_NQR_line_MHz": 0.444}, "O2": {"Vzz_1e21_V_per_m2": 2.19, "asymmetry": 0.01, "isotope": "17O", "quadrupole_coupling_size_MHz": 1.36, "highest_NQR_line_MHz": 0.407}, "O3": {"Vzz_1e21_V_per_m2": 2.43, "asymmetry": 0.18, "isotope": "17O", "quadrupole_coupling_size_MHz": 1.51, "highest_NQR_line_MHz": 0.449}}}, "ground_state": {"method": "r²SCAN", "program": "dft", "energy_above_hull_meV_per_atom": 42, "magnetic_order": "none"}, "notes_on_the_results": {"notes": ["By Löwdin's projections, Re's d orbitals hold 4.62 electrons, and dxy + dx²−y² − (dxz + dyz)/2 − dz² is −0.02, with z along the axis of Vzz. These counts move charge from anions to cations, so they compare only between sites with like neighbours, and to about 0.03 electron. A positive imbalance makes Vzz more positive, but uneven p orbitals, which aren't counted, often outweigh it.", "Where the asymmetry is near 1, Vzz's sign and axis say little."]}, "run_times": {"this_property": ["r²SCAN single point with electric field gradients (12 atoms, 180 k-points, 800 eV cutoff): 68 s on 4 vCPUs (Intel Xeon).", "r²SCAN single point (12 atoms, 180 k-points): 32 s on 4 vCPUs (Intel Xeon).", "Together these used 6.7 vCPU-minutes."]}}